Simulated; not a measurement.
{"formula": "TlPt3O4", "space_group": "Fm-3m", "property": "band gap", "method": {"name": "HSE06, without phonons or spin–orbit coupling, but for the values that name the coupling", "program": "dft", "known_error": "We have no test on such crystals, and in our tests on nine compounds of Pd, Pt or Ir without moments, none an oxide, fluoride or chloride, HSE06 missed the measured gap by 0.3 eV on average, either way."}, "notes": ["The change that spin–orbit coupling makes to the gap is from HSE06 made self-consistent with it."], "structure": {"cell": {"a": 9.686}, "sites": [["Tl", "4a", 0, 0, 0], ["Tl", "4b", 0.5, 0.5, 0.5], ["Pt", "24d", 0, 0.25, 0.25], ["O", "32f", 0.1426, 0.1426, 0.1426]], "relaxed_in": "r²SCAN", "starting_structure": "a calculated one from the Materials Project"}, "values": {"band_gap_eV": 2.39, "gap_type": "direct", "valence_top_at": "Γ", "conduction_bottom_at": "Γ", "least_direct_gap_eV": 2.39, "band_gap_with_spin_orbit_eV": 1.4, "least_direct_gap_with_spin_orbit_eV": 1.4}, "ground_state": {"method": "r²SCAN", "program": "dft", "energy_above_hull_meV_per_atom": 0, "band_gap_eV": 1.7, "band_gap_with_spin_orbit_eV": 0.94, "magnetic_order": "none"}, "run_times": {"this_property": ["HSE06 single point with band energies (16 atoms, 4×4×4 k-mesh, bands at 2 k-points): 14 s on 16 vCPUs (AMD EPYC).", "HSE06 single point (16 atoms, 16 k-points): 13 s on 16 vCPUs (Intel Xeon).", "HSE06+SOC single point (16 atoms, 16 k-points): 53 s on 16 vCPUs (Intel Xeon).", "Together these used 21 vCPU-minutes."]}}